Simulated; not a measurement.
{"formula": "FePt3", "space_group": "Pmmm", "property": "magnetic ground state among collinear orders", "method": {"name": "r²SCAN", "program": "dft", "known_error": "On metals of V to Ni other than oxides and halides in our tests, it told rightly whether a magnet has a net moment or is an antiferromagnet in 82 of 96, made strong magnets' net moments 14% too large on average, and gave moments to 13 of 22 that have no magnetic order. Its competing phases and elements may have used any of our builds. Put on one zero, their energies agreed within 0.13 meV per atom in nine of ten, but about one magnetic run in fifty ended in another state."}, "notes": ["The moments are spins alone, and a site's is that within a sphere whose radius is about 0.4 of its atom's shortest bond.", "A label such as Pt1 counts that element's sites, in the structure's order.", "The values with spin–orbit coupling rest on a further run, with no atom moved and the spins started along c. All the others leave it out.", "Moments that are too large can reverse the polarisation's sign, as they do in iron.", "r²SCAN puts the magnetic metals Cr, Fe and Co too low in energy beside many of their compounds, so one that has been made can seem unstable, most of all where that element is among its competing phases.", "In our tests r²SCAN made most magnetic metals' net moments too large, a few by over half. A weak moment can be several times too large, and even a large one may not be real."], "caution": "Some of these results are doubtful; see the notes after them.", "structure": {"cell": {"a": 2.741, "b": 3.828, "c": 5.606}, "sites": [["Fe", "1a", 0, 0, 0], ["Pt", "1c", 0, 0, 0.5], ["Pt", "2t", 0.5, 0.5, 0.2402]], "relaxed_in": "r²SCAN", "starting_structure": "a calculated one from the Alexandria database"}, "values": {"magnetic_order": "ferromagnetic", "kind_of_order_is_decided_in_this_method": true, "net_moment_μB_per_formula_unit": 4.27, "magnetisation_T": 0.85, "site_moments_μB": {"Fe": 3.43, "Pt1": 0.24, "Pt2": 0.37}, "spin_polarisation_at_fermi_level_percent": -31, "with_spin_orbit": {"sizes_of_spin_moments_μB": {"Fe": 3.42, "Pt": {"from": 0.22, "to": 0.35}}, "net_spin_moment_μB_per_formula_unit": 4.19}, "without_it_on_the_same_k_points": {"sizes_of_spin_moments_μB": {"Fe": 3.44, "Pt": {"from": 0.25, "to": 0.37}}, "net_spin_moment_μB_per_formula_unit": 4.29}, "list_of_orders": [{"order": "parallel spins", "energy_meV_per_magnetic_atom": 0}, {"order": "spins opposed in none of the Fe–Fe pairs at 2.74 Å, none at 3.82 Å and half at 5.61 Å", "energy_meV_per_magnetic_atom": 10.6}, {"order": "spins opposed in none of the Fe–Fe pairs at 2.74 Å, none at 3.82 Å and all at 5.61 Å", "energy_meV_per_magnetic_atom": 30}, {"order": "spins opposed in none of the Fe–Fe pairs at 2.74 Å, all at 3.82 Å and all at 5.61 Å", "energy_meV_per_magnetic_atom": 98}, {"order": "spins opposed in all of the Fe–Fe pairs at 2.74 Å, none at 3.82 Å and none at 5.61 Å", "energy_meV_per_magnetic_atom": 102}]}, "measured": ["Measured on FePt3 (Pm-3m): ordered moment 3.3 μB (for Fe, neutron diffraction).", "Measured on FePt3 (phase not stated): ordered moment 3.3 μB (for Fe).", "Measured on FePt3 (Pm-3m): ordered moment 3.3 μB (for Fe).", "Measured on FePt3 (disordered fcc, Fm-3m): saturation moment per atom 1 μB (disordered by cold working, low temperature).", "Measured on Fe0.25Pt0.75 (alloy, Fm-3m): saturation moment per atom 0.94 μB (4.2 K, magnetization).", "Measured on Pt3Fe (disordered, Fm-3m): saturation moment per atom 1 μB (disordered by plastic deformation, 24.9 at.% Fe)."], "ground_state": {"method": "r²SCAN", "program": "dft", "energy_above_hull_meV_per_atom": 73}, "notes_on_the_results": {"notes": ["By their coarse meshes of k-points, the list's energies can be several meV off.", "The polarisation is averaged over about 0.1 eV, and is negative since it favours the minority spin.", "The crystal lies 73 meV per atom above another structure of this formula, a measured one (COD 9013737) in space group Pm-3m.", "This is the lowest state found from 13 collinear starts. The list's distances and energies, per Fe, are from rougher runs with fewer k-points, on the structure relaxed from parallel spins. With the two compared states relaxed and with the full k-points, the best other state of short period (spins opposed in none of the pairs at 2.74 Å, none at 3.82 Å and all at 5.61 Å) lies 28 meV per Fe higher. An order that turns over less often, as with two layers up and two down, or unevenly, as with one spin in four, lies closer to parallel spins, at +13.1 meV per Fe with the full k-points, but isn't counted as the best other state. The list leaves out further states, from +99 up."]}}